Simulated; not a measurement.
{"material": "amorphous Zr₂Al₂O₇", "defect": "Nb in place of Zr", "method": "These results are calculated by density functional theory, in the hybrid HSE06 unless a key names another functional. The film is modelled by 6 periodic cells, with no surface, which were chosen from 8 for a low energy and a wide gap. First the learned potential PET-MAD-S 1.6 quenched them from the melt at about 60 K/ps, with springs to keep hot anions from pairing. r²SCAN then aged each by keeping whichever of over 100 local disturbances lowered it, and r²SCAN+rVV10 relaxed it to zero stress. Plain r²SCAN then relaxed its atoms once more. Each site is a random Zr atom of a cell. The film only relaxes about the defect, and isn't melted or annealed with it, so an impurity that was there during growth may be bonded otherwise. Our plane-wave PAW DFT code relaxed each charge at fixed volume and spin, first in r²SCAN (500 eV) from distorted starts and from the neighbouring charges' structures, and then in HSE06 (450 eV) from the best of those, at Γ. Spin–orbit coupling and zero-point motion are left out. Charged cells have Kumagai and Oba's correction, and vertical levels that of Gake et al., both in our own code, with the film's dielectric constants from perturbation theory in r²SCAN, at Γ in one to three of its cells.", "known_error": "In our tests, mostly on vacancies, H and main-group guests in oxides and nitrides, a site's thermodynamic level in HSE06 moved by 0.05 eV in VASP at the same structures (root mean square), by 0.2 in a cell four times as large, and by 0.2 with 60% more starts, which moved a mean of six sites by 0.1. Most hardly moved, and a few by 1 eV or more. Those starts moved HSE06's vertical levels by 0.4 eV, and formation energies in both HSE06 and r²SCAN by 0.2, apart from two sites in Si₃N₄. Where we compared them, HSE06's gaps of such cells lay from about 1.5 eV under measured ones (SiO₂ and AlN) to about 1 over (Nb₂O₅), so whether a level near an edge is in a real film's gap isn't settled.", "check_against_measurements": "In HSE06, eleven vertical levels in amorphous oxides were 0.9 eV from measured absorption, photoemission and detrapping energies (root mean square), which misses our bar of 0.6, though an absorption also has the attraction that these leave out. The error in a change was 1.2 eV, against 2.1 for predicting none. HSE06's thermodynamic levels in two silicate glasses failed against redox potentials in melts: under 80% of pairs were in order, and changes were worse than predicting none. A melt compensates each charge and these cells don't, and the errors follow the defect's charge, by about 1 eV for each unit.", "definitions": "A level is the Fermi level at which two relaxed charges are equal in energy, whatever barrier lies between them. A vertical level keeps the atoms of its first charge, and has no attraction between electron and hole. Each method's edges are its own highest filled and lowest empty levels of the same cell with nothing added. They can be tail states, and they and the film's own traps can lie on the miscoordinated atoms that a fast quench leaves. U is the level at which a charge gains an electron less that at which it loses one. It is given only at sites where every carrier is on or beside the defect, and the spin on the Nb changes in both steps with no bond between anions made or broken, so its mean needn't be the difference of the mean levels. A carrier counts as spread if under about half of it lies in a sphere of 15 atoms' volume. So small a cell can't hold a shallow, hydrogen-like state. A state with no unpaired electron is spin-restricted. Each method has its own state of each charge, which is the lowest that it found, except that one with a spread carrier has to be 0.7 eV lower to count, and one with a carrier trapped elsewhere 0.5 eV. Charges that weren't tried can be lower, as the film itself can trap further carriers. A bond is any contact within 0.45 Å of the covalent radii's sum that no third atom bridges at over 80°. Formation energies have the Fermi level at the method's own valence edge, and exchange atoms with bcc Nb and ω-Zr. They leave out what the glass itself gained, where undoing the defect shows a gain. If the Nb held all the change, its formal valence would be the charge plus 4. An atom's spin or share is that in its Voronoi cell.", "charges_tried": ["+1", "0", "−1"], "site": "5 of 6", "place_angstrom": [4.71, 8.46, 6.99], "bonds_of_the_Zr_that_was_there_in_r2scan": "O at 2.05, O at 2.05, O at 2.11, O at 2.15, O at 2.18, O at 2.20, O at 2.31 Å", "the_host_cells_atoms_by_number_of_bonds_in_r2scan": {"Al": {"4": 6, "5": 8, "6": 6}, "O": {"2": 1, "3": 45, "4": 22, "5": 2}, "Zr": {"5": 1, "6": 5, "7": 12, "8": 2}}, "structure_before_relaxing_made_from_the_r2scan_host": {"lattice_angstrom": [[10.869, -0.009, 0.049], [-0.009, 10.993, -0.006], [0.049, -0.006, 10.431]], "positions_angstrom": {"Al1": [4.54, 2.2, 2.85], "Al2": [7.23, 6.58, 1.4], "Al3": [8.77, 4.85, 7.53], "Al4": [7.01, 7.08, 8.87], "Al5": [2.07, 6.8, 0.19], "Al6": [7.71, 7.57, 6.02], "Al7": [2.4, 2.73, 5.15], "Al8": [10.61, 6.17, 1.85], "Al9": [3.78, 3.19, 8.09], "Al10": [0.81, 1.35, 6.95], "Al11": [2.2, 9.69, 9.17], "Al12": [6.32, 4.21, 2.94], "Al13": [1.89, 7.08, 7.37], "Al14": [0.9, 4.27, 7.18], "Al15": [6.48, 4.08, 9.86], "Al16": [10.73, 0.27, 9.33], "Al17": [2.63, 1.6, 0.32], "Al18": [9.0, 5.16, 4.29], "Al19": [6.86, 0.26, 3.56], "Al20": [4.09, 6.06, 8.89], "O21": [10.3, 10.08, 3.22], "O22": [1.22, 5.75, 6.29], "O23": [7.69, 0.36, 1.95], "O24": [5.91, 7.18, 5.48], "O25": [10.47, 1.78, 8.33], "O26": [1.42, 1.98, 3.73], "O27": [4.53, 3.98, 2.56], "O28": [4.63, 10.39, 7.67], "O29": [9.18, 8.86, 5.87], "O30": [0.25, 7.78, 7.9], "O31": [10.21, 2.39, 2.43], "O32": [8.55, 1.32, 4.14], "O33": [1.42, 8.1, 5.55], "O34": [4.32, 8.1, 2.23], "O35": [5.29, 10.44, 3.0], "O36": [7.63, 3.9, 8.44], "O37": [5.32, 7.36, 8.68], "O38": [1.88, 6.07, 2.02], "O39": [0.51, 9.73, 10.02], "O40": [10.82, 4.63, 1.04], "O41": [3.54, 6.63, 4.18], "O42": [6.42, 0.64, 5.35], "O43": [9.19, 2.91, 10.43], "O44": [3.74, 6.48, 6.97], "O45": [0.26, 7.19, 0.34], "O46": [8.87, 6.48, 2.0], "O47": [2.47, 8.55, 0.35], "O48": [7.41, 9.53, 4.18], "O49": [6.85, 8.86, 7.02], "O50": [2.08, 10.28, 2.38], "O51": [0.95, 1.31, 10.34], "O52": [6.52, 2.17, 9.91], "O53": [3.2, 10.86, 10.04], "O54": [3.78, 2.18, 9.52], "O55": [10.35, 4.6, 8.26], "O56": [3.42, 3.81, 6.41], "O57": [3.84, 1.22, 1.6], "O58": [3.95, 1.98, 4.45], "O59": [6.32, 2.14, 3.16], "O60": [8.75, 4.31, 5.85], "O61": [2.49, 1.23, 6.31], "O62": [0.74, 2.95, 6.05], "O63": [5.01, 1.94, 7.36], "O64": [8.09, 3.92, 3.42], "O65": [10.67, 5.2, 3.64], "O66": [2.02, 3.2, 0.94], "O67": [2.32, 4.39, 4.16], "O68": [6.96, 5.92, 10.2], "O69": [0.12, 7.64, 2.97], "O70": [9.61, 9.98, 8.11], "O71": [7.2, 0.06, 8.56], "O72": [9.12, 0.4, 10.19], "O73": [4.91, 4.48, 8.81], "O74": [3.83, 6.16, 0.27], "O75": [8.26, 1.65, 6.8], "O76": [1.89, 3.52, 8.45], "O77": [9.44, 9.06, 1.13], "O78": [2.25, 6.23, 8.94], "O79": [1.17, 10.76, 7.96], "O80": [8.04, 6.51, 7.5], "O81": [5.61, 10.26, 0.19], "O82": [6.89, 3.91, 1.23], "O83": [6.0, 4.2, 4.88], "O84": [10.73, 0.31, 5.83], "O85": [6.07, 6.02, 2.65], "O86": [2.76, 8.61, 7.89], "O87": [4.41, 9.47, 5.24], "O88": [7.09, 8.33, 1.95], "O89": [8.47, 6.82, 4.56], "O90": [7.97, 8.31, 9.63], "Zr91": [5.14, 0.71, 9.17], "Zr92": [10.55, 0.92, 3.88], "Zr93": [4.37, 0.57, 5.95], "Zr94": [3.9, 10.02, 1.46], "Zr95": [7.96, 10.5, 6.7], "Zr96": [8.28, 1.89, 8.83], "Zr97": [4.37, 5.26, 5.45], "Zr98": [0.68, 9.19, 1.63], "Zr99": [0.15, 9.37, 6.51], "Zr100": [9.99, 8.29, 9.5], "Zr101": [1.05, 3.66, 2.59], "Zr102": [7.61, 10.09, 0.36], "Zr103": [0.35, 3.29, 9.92], "Zr104": [8.88, 8.44, 3.13], "Zr105": [7.42, 2.65, 5.23], "Zr106": [8.27, 2.4, 1.75], "Zr107": [3.98, 5.94, 2.19], "Zr108": [5.53, 8.5, 3.76], "Zr109": [1.43, 6.46, 4.34], "Nb110": [4.71, 8.46, 6.99]}}, "gap_in_hse06_ev": 4.98, "gap_in_r2scan_ev": 3.8, "levels": [{"charges": "+1/0", "above_valence_edge_in_hse06_ev": 3.57, "below_conduction_edge_in_hse06_ev": 1.41, "above_valence_edge_in_r2scan_ev": 2.94}, {"charges": "0/−1", "above_valence_edge_in_hse06_ev": 4.54, "below_conduction_edge_in_hse06_ev": 0.43, "above_valence_edge_in_r2scan_ev": 3.74}], "vertical_levels": [{"from_charge": "+1", "to_charge": "0", "above_valence_edge_in_hse06_ev": 4.68, "below_conduction_edge_in_hse06_ev": 0.29}, {"from_charge": "0", "to_charge": "+1", "above_valence_edge_in_hse06_ev": 2.47, "below_conduction_edge_in_hse06_ev": 2.51}, {"from_charge": "−1", "to_charge": "0", "above_valence_edge_in_hse06_ev": 3.4, "below_conduction_edge_in_hse06_ev": 1.58}], "u_by_charge_in_hse06_ev": {"0": 0.98}, "states_in_hse06": [{"charge": "+1", "unpaired_electrons": 0, "lowest_of_the_charges_tried_at_fermi_levels": "below 3.57 eV", "formation_energy_in_r2scan_ev": 0.16, "correction_included_in_hse06_ev": 0.12, "bonds_of_the_added_Nb": "O at 1.90, O at 1.94, O at 2.05, O at 2.06, O at 2.07, O at 2.12, O at 2.26 Å", "unpaired_electrons_tried_in_either_method": [0], "starts": {"HSE06": 1, "r²SCAN": 6}, "largest_force_ev_per_angstrom": 0.029}, {"charge": "0", "unpaired_electrons": 1, "carriers": "on or beside the defect", "lowest_of_the_charges_tried_at_fermi_levels": "above 3.57 eV and below 4.54 eV", "formation_energy_in_r2scan_ev": 3.1, "bonds_of_the_added_Nb": "O at 2.02, O at 2.04, O at 2.06, O at 2.08, O at 2.13, O at 2.16, O at 2.31 Å", "atoms_with_most_spin": [{"atom": "Nb110", "spin": 0.77}], "unpaired_electrons_tried_in_either_method": [1], "starts": {"HSE06": 1, "r²SCAN": 8}, "largest_force_ev_per_angstrom": 0.039}, {"charge": "−1", "unpaired_electrons": 2, "carriers": "on or beside the defect", "lowest_of_the_charges_tried_at_fermi_levels": "above 4.54 eV", "formation_energy_in_r2scan_ev": 6.84, "correction_included_in_hse06_ev": 0.1, "bonds_of_the_added_Nb": "O at 2.08, O at 2.13, O at 2.15, O at 2.16, O at 2.18, O at 2.20, O at 2.35 Å", "atoms_with_most_spin": [{"atom": "Nb110", "spin": 1.44}, {"atom": "O87", "spin": 0.1, "from_the_added_atom_angstrom": 2.2, "bonds": "Zr at 1.97, Zr at 2.12, Nb at 2.16 Å"}], "other_minima": [{"uncorrected_energy_over_this_in_hse06_ev": 0.44, "unpaired_electrons": 0}], "unpaired_electrons_tried_in_either_method": [0, 2], "starts": {"HSE06": 2, "r²SCAN": 11}, "largest_force_ev_per_angstrom": 0.018, "relaxed_positions_of_atoms_that_moved_over_0.15_angstrom": {"O67": [2.18, 4.33, 4.12], "O87": [4.28, 9.6, 5.24], "Zr97": [4.51, 5.35, 5.56], "Zr108": [5.41, 8.62, 3.95]}}]}